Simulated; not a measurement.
{"formula": "Ca3Mo2O7", "space_group": "Cmc2_1", "property": "altermagnetism and spin splitting", "method": {"name": "r²SCAN+U (U = 2.7 eV on Mo)", "program": "dft", "known_error": "Its classing of a given order agreed with a second analysis for all 137 antiferromagnets in our tests, and r²SCAN overstated the largest splitting by 40% in the one metal that we set against photoemission (Yang et al., arXiv:2405.12575)."}, "notes": ["A mean splitting is over a k-mesh with points where symmetry allows no splitting, which in our tests made it typically 5% too low, and can hide most of a small one.", "The remaining notes are on the crystal's structure and ground state.", "The gap in r²SCAN+U may be too narrow, but a U on Mo or W can also open a gap in a crystal that is really a metal.", "r²SCAN+U can choose the wrong magnetic order, or give one to a crystal that really has none."], "structure": {"cell": {"a": 19.358, "b": 5.535, "c": 5.687}, "sites": [["Ca", "4a", 0, 0.2346, 0], ["Ca", "8b", 0.1888, 0.2424, 0.1084], ["Mo", "8b", 0.1009, 0.2514, 0.5555], ["O", "4a", 0, 0.3444, 0.5842], ["O", "8b", 0.0798, 0.0556, 0.2641], ["O", "8b", 0.1199, 0.4468, 0.843], ["O", "8b", 0.2, 0.1631, 0.5186]], "relaxed_in": "r²SCAN+U (U = 2.7 eV on Mo)", "starting_structure": "a calculated one from the Materials Project"}, "values": {"is_altermagnet": true, "largest_spin_moment_within_a_sphere_μB": 1.03, "wave_type": "d", "mean_splitting_in_the_top_1_eV_of_filled_states_eV": 0.011, "mean_splitting_in_the_bottom_1_eV_of_empty_states_eV": 0.014, "largest_splitting_in_those_filled_states_eV": 0.143, "is_clearly_below_other_sorts_of_order": false, "best_other_order_less_best_altermagnet_meV_per_magnetic_atom": 0.0}, "ground_state": {"method": "r²SCAN+U", "program": "dft", "energy_above_hull_meV_per_atom": 12, "magnetic_order": "antiferromagnetic"}, "notes_on_the_results": {"notes": ["In the calculated order, spins are opposed in all of the Mo–Mo pairs at 3.91 Å and in all at 3.96 Å. The real crystal's pattern can be another.", "It is an altermagnet, of d-wave type. No translation or inversion takes one spin's atoms to the other's, but a mirror does. So the two spins' bands are split, with a sign that changes across two surfaces through Γ. Of the orders that were searched, the best that isn't an altermagnet lies within 0.5 meV per Mo of it, which is too close to rank. That compares the best order of each sort on the structure and k-points of the search's rougher runs, and so leaves out what each gains by relaxing. Some planes of its magnetic atoms lie 5.8 Å apart, and with the spins reversed in every other period across those it would be no altermagnet. With no atom moved, that order lies within 0.5 meV per Mo of it, which is too close to rank. The energy that is given for the best other order counts that one too.", "The splittings leave out spin–orbit coupling, and are between each band and the same band of the other spin at its k-point. The largest splitting found in the top 1 eV of the filled states is 0.14 eV, between −0.32 and −0.17 eV from the valence top, at the zone-boundary point k = (0.5, 0.5, 0). Bands are paired in order of energy, which understates a splitting where they cross. Here k is in the reciprocal axes of the conventional cell."]}, "run_times": {"this_property": ["r²SCAN+U single point, 2 runs (spin-polarised): 27 s (24 atoms, 36 k-points) and 79 s (48 atoms, 18 k-points) on 16 vCPUs (AMD EPYC)."]}}